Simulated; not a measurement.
{"formula": "Ba3Al4O9", "space_group": "P-1", "property": "point defect", "of": {"defect": "Mg on Al's site", "site": ["Al", "2i", 0.414, 0.1848, 0.8057]}, "method": {"name": "HSE06 supercell at one k-point, with the atoms held where r²SCAN left them after a search in PBEsol, and corrected for its size", "program": "VASP 6.6.1, with our DFT code for the band gap and the permittivities, and pydefect 0.10.1 for the correction", "known_error": "Only two deep acceptors' levels were checked, which were 0.06 and 0.13 eV deeper than measured; it binds localised holes less deeply than our study in r²SCAN, by up to 2 eV in the widest gaps."}, "notes": ["This Mg has no valence electron left to give once the defect's charge is −1, so at +1 the further holes are on the host's atoms. Only the nearest neighbours are listed, so longer bonds may be left out.", "The remaining notes are on the crystal's structure and ground state.", "The gap in r²SCAN is typically 20 to 30% too narrow, by our tests."], "caution": "Some of these results are doubtful; see the notes after them.", "structure": {"cell": {"a": 6.934, "b": 8.154, "c": 9.764, "alpha": 85.05, "beta": 73.61, "gamma": 73.7}, "sites": [["Ba", "2i", 0.0485, 0.0545, 0.1945], ["Ba", "2i", 0.1764, 0.5607, 0.1523], ["Ba", "2i", 0.3032, 0.2176, 0.4627], ["Al", "2i", 0.2607, 0.7221, 0.433], ["Al", "2i", 0.3338, 0.5581, 0.7323], ["Al", "2i", 0.414, 0.1848, 0.8057], ["Al", "2i", 0.4339, 0.8225, 0.9112], ["O", "2i", 0.0386, 0.7902, 0.371], ["O", "2i", 0.2044, 0.6995, 0.6196], ["O", "2i", 0.2317, 0.382, 0.7913], ["O", "2i", 0.2809, 0.0292, 0.8796], ["O", "2i", 0.2953, 0.6813, 0.8825], ["O", "2i", 0.3101, 0.2308, 0.1939], ["O", "2i", 0.3985, 0.5183, 0.3546], ["O", "2i", 0.4162, 0.7982, 0.0947], ["O", "2i", 0.4236, 0.8656, 0.3731]], "relaxed_in": "r²SCAN", "starting_structure": "a guess, made by putting other elements into another crystal's structure, and relaxing or resizing it with learned potentials"}, "values": {"host_band_gap_eV": 5.42, "stable_charges": [1, 0, -1], "further_charges_may_be_stable": true, "transition_levels": [{"charges": "+1/0", "above_valence_band_eV": 0.56, "below_conduction_band_eV": 4.86}, {"charges": "0/-1", "above_valence_band_eV": 0.75, "below_conduction_band_eV": 4.67}]}, "ground_state": {"method": "r²SCAN", "program": "our DFT code", "energy_above_hull_meV_per_atom": 0, "magnetic_order": "none"}, "notes_on_the_results": {"notes": ["Charges from +1 to −1 were calculated, in a supercell of 96 atoms whose images lie 12.1 Å apart. There, at one mean-value k-point, away from Γ, VASP relaxed 13 defect structures with PBEsol, and then, with r²SCAN, the best at each charge that the defect held. A relaxation stops, often at its first step in the second functional, once it is predicted to gain under 4 meV more in the first or 8 meV in the second, and that gain is counted. One that runs out of steps may have up to 50 meV left. The size correction (after Kumagai and Oba) uses a static permittivity of 8.7 to 10.1 by axis. Of three sites it is on the one that is lowest at a charge of −1, by 0.17 and 0.28 eV in PBEsol. Its other charges were started only there, and on another site its levels may differ. Of the four sites that Al has, only three were calculated.", "VASP then ran HSE06 on four of the defect's structures and on the perfect cell, with the atoms held. Those are the states that were stable in r²SCAN or might become so, and the hybrid hasn't tested any other charge. The valence-band top is the perfect cell's highest level, moved by r²SCAN's step from its k-point to the true top, and the gap of 5.4 eV is HSE06's by our DFT code.", "As the Fermi level rises through the gap, the defect's charge goes from +1 to 0, then −1. (+1/0) lies 0.56 eV above the valence-band top and 4.86 eV below the conduction-band bottom. (0/−1) lies 0.75 eV above the valence-band top and 4.67 eV below the conduction-band bottom.", "Counting from the valence-band top, the study from r²SCAN's energies, in the same gap, has (0/−1) at 1.42 eV. That study's energy at a charge of 0 isn't plain r²SCAN's, whose self-interaction tends to spread a carrier. The trapped hole's energy is taken from its orbital, as calculated in the same structure without that carrier.", "At a charge of −1, it has 4 O at 1.93 to 2.01 Å, where Al had 4 O at 1.76 to 1.80 Å. At a charge of 0, with one unpaired electron and 91% of the atoms' spin on two O, it has 4 O at 1.92 to 1.98 Å, where Al had 4 O at 1.76 to 1.80 Å. At a charge of +1, it has 5 O at 1.88 to 2.27 Å, where Al had 4 O at 1.76 to 1.80 Å, and lies 0.6 Å off the site, and 2 O atoms have moved 0.6 to 0.9 Å off their sites, and two O have formed a bond of 1.52 Å.", "With self-interaction taken out, the study in r²SCAN traps a hole 1.42 eV from the valence-band top, at a charge of 0. Methods can differ by half an eV or more on such a carrier, even on one structure.", "No starting structure put a second hole into the first one's distortion, so a state with two may lie lower than any here, which would deepen its level or add one.", "The charge 0 is stable by only 0.09 eV, which is within this method's error, so it may not be stable at all. In the study in r²SCAN, the last hole at a charge of +1 is bound hardly more deeply, if at all, than one that traps itself in the perfect crystal, which gains 0.79 eV with its self-interaction avoided. So it may belong or pass to the host, and that charge may not be stable. HSE06 often makes so wide a gap too narrow, by a few tenths of an eV or, in the widest, by over 2 eV, so levels may lie further from one edge or both than is given, and one just inside the true gap may be missed."]}, "run_times": {"this_property": ["Our DFT code, r²SCAN single point (32 atoms, 24 k-points): 9 s on 16 vCPUs (AMD EPYC).", "Our DFT code, HSE06 single point with band energies (32 atoms, 12 k-points, bands at 1 k-point): 2.8 min on 16 vCPUs (AMD EPYC).", "Our DFT code, r²SCAN single point with band energies (32 atoms, 48 k-points, bands at 4 k-points): 15 s on 16 vCPUs (AMD EPYC).", "Our DFT code, r²SCAN DFPT Γ-point phonons, permittivity and Born charges with their ground state (32 atoms, 24 k-points, further k-points of its own for the field's response): 89 s on 16 vCPUs (AMD EPYC).", "pydefect, finite-size charge corrections, 23 runs: 2 to 4 s each on 4 vCPUs (AMD EPYC), summing to 64 s.", "Its runs, timed or not, include those on the perfect crystal, and the semilocal search for the defect's structures."]}}